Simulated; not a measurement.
{"formula": "Rb3LiMn2Br8", "space_group": "P-3m1", "property": "relaxed structure and formation energy", "method": {"name": "r²SCAN+U+rVV10 (U = 1.7 eV on Mn)", "program": "dft", "known_error": "On oxides and halides with a U in our tests, it missed measured formation enthalpies by 0.03 eV per atom and volumes by 2% on average. Its competing phases and elements may have used any of our builds. Put on one zero, their energies agreed within 0.13 meV per atom in nine of ten, but about one magnetic run in fifty ended in another state."}, "notes": ["A learned potential took the relaxation's first steps, and DFT finished it. No distortion of lower symmetry was looked for, except any that an order of spins or orbitals brings, so the crystal may be unstable against one.", "The hull is built from a list of measured and predicted phases of these elements, in the same method. Most of those were relaxed by a learned potential and then loosely by DFT, which in a few left the potential's cell as it was.", "The energies of the metals with a U, and of O₂, F₂ and Cl₂, each have a shift that is fitted to measured formation enthalpies.", "A label such as Rb1 counts that element's sites, in the structure's order.", "The formation energy is relative to bcc Rb, bcc Li, Mn's fitted energy and solid Br₂.", "Our list of phases has no other structure of this formula, so none was compared.", "Its gap is called direct or indirect in the zone of the magnetic cell, which is twice as large as the crystal's primitive cell and folds its bands.", "In our tests on five chlorides and bromides, the gap in r²SCAN with a U was up to 1.5 eV too narrow.", "r²SCAN+U+rVV10 can choose the wrong magnetic order, or give one to a crystal that really has none."], "values": {"formation_energy_eV_per_atom": -1.61, "energy_above_hull_meV_per_atom": 56, "band_gap_eV": 4.12, "gap_is_direct": false, "least_direct_gap_eV": 4.16, "density_g_per_cm3": 3.6, "volume_Å3_per_atom": 33.37, "magnetic_order": "antiferromagnetic", "kind_of_order_is_decided_in_this_method": true, "net_moment_μB_per_formula_unit": 0.0, "dimensions_of_bonding": 3, "is_polar": false, "nearest_neighbours_Å": {"Mn–Br": 2.44, "Li–Br": 2.7, "Rb–Br": 3.25}, "neighbours": {"Rb1": "12 Br (6 at 3.71 and 6 at 4.36 Å) [distorted RbBr₁₂ icosahedron]", "Rb2": "10 Br (1 at 3.25, 3 at 3.57 and 6 at 3.81 Å)", "Li": "6 Br at 2.70 Å [LiBr₆ octahedron, angles 84 to 96°]", "Mn": "4 Br (1 at 2.44 and 3 at 2.51 Å) [MnBr₄ tetrahedron, angles 102 to 116°]", "Br1": "1 Mn at 2.44 Å and 4 Rb (1 at 3.25 and 3 at 4.36 Å)", "Br2": "1 Mn at 2.51 Å, 1 Li at 2.70 Å and 4 Rb (1 at 3.57, 1 at 3.71 and 2 at 3.81 Å)"}, "shortest_distances_of_other_pairs_Å": {"Rb–Mn": 3.89}, "lowest_mixture_of_other_formulas": [{"formula": "RbMnBr3", "space_group": "Pnma", "share_of_atoms": 0.595, "formation_energy_eV_per_atom": -1.585, "structure_is_by_analogy": true}, {"formula": "Rb4MnBr6", "space_group": "R-3c", "share_of_atoms": 0.262, "formation_energy_eV_per_atom": -1.812, "structure_is_by_analogy": true}, {"formula": "LiBr", "space_group": "Fm-3m", "share_of_atoms": 0.143, "formation_energy_eV_per_atom": -1.736, "structure_is_from": "the Materials Project"}], "energy_above_that_mixture_meV_per_atom": 56}, "structure": {"cell": {"a": 7.506, "c": 9.573}, "sites": [["Rb", "1a", 0, 0, 0], ["Rb", "2d", "1/3", "2/3", 0.3897], ["Li", "1b", 0, 0, 0.5], ["Mn", "2d", "1/3", "2/3", 0.7959], ["Br", "2d", "1/3", "2/3", 0.0506], ["Br", "6i", 0.1606, 0.8394, 0.6793]], "relaxed_in": "r²SCAN+U+rVV10 (U = 1.7 eV on Mn)", "before_relaxation": {"source": "a calculated one from the Alexandria database", "space_group": "P-3m1", "cell": {"a": 7.712, "c": 9.75}, "sites": [["Rb", "1a", 0, 0, 0], ["Rb", "2d", "1/3", "2/3", 0.377], ["Li", "1b", 0, 0, 0.5], ["Mn", "2d", "1/3", "2/3", 0.7843], ["Br", "2d", "1/3", "2/3", 0.0337], ["Br", "6i", 0.1624, 0.8376, 0.6772]]}}, "notes_on_the_results": {"notes": ["Through its 6 Br, Li shares corners with 6 Mn. Through its 4 Br, Mn shares corners with 3 Li. That count leaves out Rb.", "Occupations of the d shells' natural orbitals, out of 1 for each spin, with U = 1.7 eV on Mn: Mn, majority 1.00 × 2, 0.99 × 3 and minority 0.08 × 3, 0.04 × 2."]}, "run_times": {"relaxation_and_ground_state": ["The learned potential PET-OMat, first guess at the structure, which DFT may not use (14 atoms): 10 s on 4 vCPUs (Intel Xeon).", "r²SCAN+U+rVV10 single point, 7 runs (spin-polarised): from 8 s (14 atoms, 18 k-points, light settings) to 32 s (28 atoms, 9 k-points, light settings) on 4 vCPUs, summing to 1.7 min.", "r²SCAN+U+rVV10 single point, 8 runs (spin-polarised): from 9 s (14 atoms, 100 k-points) to 76 s (28 atoms, 72 k-points) on 16 vCPUs (Intel Xeon), summing to 3.3 min.", "r²SCAN+U+rVV10 relaxation (14 atoms, 18 k-points, spin-polarised, 6 steps): 18 s on 16 vCPUs (Intel Xeon).", "r²SCAN+U+rVV10 single point with band energies, 2 runs (28 atoms, 72 k-points, spin-polarised): 99 s (bands at 58 k-points) and 1.8 min (bands at 20 k-points) on 16 vCPUs (Intel Xeon).", "Together these used 2.0 vCPU-hours."]}}